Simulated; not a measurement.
{"material": "AlN with Ga on 8.33% of the cation sites and Lu on 8.33% of the cation sites, stress-free", "series": ["AlN with 4 X on cation sites and 4 Lu on cation sites, in a cell of 48 formula units, stress-free: the element X changes", "AlN with 4 Ga on cation sites and 4 X on cation sites, in a cell of 48 formula units, stress-free: the element X changes", "AlN with n Ga on cation sites and n Lu on cation sites, in a cell of 48 formula units, stress-free: the number n changes"], "method": "Plane-wave PAW DFT in our DFT code, with static nuclei, in a neutral periodic cell of 48 formula units, Al40Ga4Lu4N48. Structures were searched with the learned potential PET-MAD, which also proposed the steps, and relaxed on r²SCAN+rVV10's forces at the k-point (¼, ¼, ¼). Values in r²SCAN, PBEsol and LDA are each relaxed again in that functional, on its own lattice, and HSE06's are single points on the r²SCAN+rVV10 structures. Energies, gaps and charges are taken on four k-points that include Γ, after a search for lower electronic states, which also tries spin in the main method, and in the others if the gap is narrow. A gap is between the last filled and the first empty level there, a defect's included. The smooth cutoff is centred at 570 eV, or 510 eV in HSE06. The cell's size and c/a are free, and it keeps its hexagonal shape. The cations are in one fixed quasi-random arrangement. Coordinations are Hoppe's effective ones, with their weighted bond lengths. The dopants' and vacancies' sites aren't searched again in the reversed state, so it can differ in energy. Uniform reversal is a climbing elastic band on which the columns of atoms along c are held in step. The atoms are otherwise free. A barrier is its top over the starting state. That top wasn't tested for a second unstable direction, so a lower way may lie beside it. The polarisation is half the charge that a reversal moves along c, by Berry phases. Those phases, and the images' and the reversed state's energies, are at (¼, ¼, ¼). The steepest slope is the field along c at which the band's own path would run downhill throughout. Nothing is relaxed in a field, so it only estimates the intrinsic coercive field. Real films switch by nuclei and moving walls, at lower fields. The free path holds no atoms, and its barrier depends on the cell's size. It was searched with PET-MAD, on which its way between the saddles rests. The other methods have only the saddle that is highest in the main one.", "known_errors": ["The checks against measurements give mean differences, for r²SCAN+rVV10 unless another method is named. Our marks were set beforehand. A value's is in brackets, and changes between compositions or stresses have to be within 50% of their size, with 80% going the right way.", "The polarisation, against the remanent one of AlScN, AlBN, AlYN, AlGdN, GaScN and ZnMgO films: 7% off on 15 values (mark 10%); the changes are 37% off; 6 of 6 go the right way. This met our marks.", "The steepest slope of a uniform reversal's energy against its polarisation, in stress-free cells, against alloy films' coercive fields: 4.0 times as large on 9 values (mark 50%). This missed our marks. In clamped AlScN it's 6 times. Films switch by nuclei and moving walls.", "That slope's relative changes, against those of coercive fields: the changes are 39% off; 12 of 14 go the right way. This met our marks.", "Barriers have no measured values. Other dopants weren't checked, nor the effects of vacancies.", "VASP's r²SCAN+rVV10 differs by 1% on 6 barriers (of 228 meV per formula unit on average).", "In undoped crystals, on 24 barriers (of 409 meV per formula unit on average), the differences from the RPA are 3% for r²SCAN+rVV10, 4% for r²SCAN, 8% for PBEsol, 4% for LDA and 2% for HSE06.", "The free path is searched twice, the second time harder, and the lower sound one is kept. ", "Our DFT code warns that the Berry phases' mesh is coarse, but 2×2×4 k-points changed 7 polarisations by 0.2% at most.", "Another quasi-random arrangement of the dopants changed 12 uniform barriers by 4% on average, and 19 meV per formula unit at most."], "starting_state": {"r²SCAN+rVV10": {"a_A": 3.159, "c_A": 5.039, "c_over_a": 1.595, "mean_u": 0.3826, "least_and_most_buckling_of_a_column_A": [0.44, 0.65], "volume_per_cation_site_A3": 21.77, "by_element": {"Al": {"coordination": 4.0, "bond_A": 1.897, "bader_charge_e": 2.5}, "Ga": {"coordination": 4.0, "bond_A": 1.959, "bader_charge_e": 1.64}, "Lu": {"coordination": 4.0, "bond_A": 2.127, "bader_charge_e": 1.91}, "N": {"coordination": 3.9, "bond_A": 1.91, "bader_charge_e": -2.38}}}, "gap_eV": {"r²SCAN+rVV10": 4.17, "HSE06": 4.98}}, "uniform_reversal": {"by the layered hexagonal structure": {"motion": "Each buckled layer flattens, and buckles the other way.", "barrier_meV_per_formula_unit": {"r²SCAN+rVV10": 235.4, "r²SCAN": 245.2, "PBEsol": 200.4, "LDA": 200.2, "HSE06": 234.8}, "polarisation_uC_per_cm2": {"r²SCAN+rVV10": 129.3, "r²SCAN": 129.0, "PBEsol": 128.3, "LDA": 130.4}, "steepest_slope_as_a_field_there_and_back_MV_per_cm": {"r²SCAN+rVV10": [30.1, 30.6], "r²SCAN": [31.8, 31.3], "PBEsol": [26.3, 26.5], "LDA": [26.9, 26.9]}, "reversed_state's_energy_meV_per_formula_unit": {"r²SCAN+rVV10": 2.0, "r²SCAN": 2.0, "PBEsol": 2.0, "LDA": 2.1}, "r²SCAN+rVV10": {"anions'_mean_travel_against_the_cations_A": 1.182, "effective_charge_of_an_anion_over_that_travel_e": -2.97, "images": {"charge_switched_uC_per_cm2": [0.0, 6.5, 14.8, 26.2, 40.1, 57.7, 79.9, 110.1, 133.9, 150.1, 181.0, 201.1, 218.3, 232.5, 243.7, 252.1, 258.6], "energy_meV_per_formula_unit": [0.0, 11.5, 43.6, 90.2, 142.0, 189.6, 223.4, 234.9, 234.6, 235.4, 222.0, 190.3, 143.7, 91.8, 45.3, 13.4, 2.0], "largest_force_left_eV_per_A": 0.07}}, "top": {"r²SCAN+rVV10": {"a_A": 3.336, "c_A": 4.282, "c_over_a": 1.284, "mean_u": 0.5174, "least_and_most_buckling_of_a_column_A": [-0.08, -0.06], "volume_per_cation_site_A3": 20.63, "by_element": {"Al": {"coordination": 4.4, "bond_A": 1.946, "bader_charge_e": 2.52}, "Ga": {"coordination": 4.6, "bond_A": 2.006, "bader_charge_e": 1.71}, "Lu": {"coordination": 4.8, "bond_A": 2.153, "bader_charge_e": 1.92}, "N": {"coordination": 4.4, "bond_A": 1.961, "bader_charge_e": -2.4}}}, "gap_eV": {"r²SCAN+rVV10": 3.26, "HSE06": 4.01}}}}, "lowest_free_path_found": {"search": "PET-MAD relaxed 10 paths, towards 1 reversed state. The one that was kept, by its r²SCAN+rVV10 top, began as the route by the layered hexagonal structure, taken by single columns. It has 21 high summits in PET-MAD, of which r²SCAN+rVV10 refined 1.", "barrier_meV_per_formula_unit": {"r²SCAN+rVV10": 86.6, "r²SCAN": 82.6, "PBEsol": 84.6, "LDA": 88.6, "HSE06": 80.7}, "r²SCAN+rVV10": {"barrier_eV_per_cell": 4.16, "barrier_over_the_lowest_uniform_one": 0.37, "columns_at_the_top": {"under a fifth of the way": 14, "on their way": 1, "over four fifths of the way": 9}}, "top": {"r²SCAN+rVV10": {"a_A": 3.173, "c_A": 5.093, "c_over_a": 1.605, "mean_u": 0.469, "least_and_most_buckling_of_a_column_A": [-0.68, 0.66], "volume_per_cation_site_A3": 22.21, "by_element": {"Al": {"coordination": 3.9, "bond_A": 1.891, "bader_charge_e": 2.5}, "Ga": {"coordination": 4.0, "bond_A": 1.958, "bader_charge_e": 1.65}, "Lu": {"coordination": 4.1, "bond_A": 2.147, "bader_charge_e": 1.94}, "N": {"coordination": 3.8, "bond_A": 1.903, "bader_charge_e": -2.38}}}, "gap_eV": {"r²SCAN+rVV10": 3.67, "HSE06": 4.46}}}, "changes": {"from": "AlN, stress-free", "the barrier to uniform reversal by the layered hexagonal structure, in meV per formula unit": {"r²SCAN+rVV10": 9.2, "r²SCAN": 10.4, "PBEsol": 5.9, "LDA": 6.1, "HSE06": 11.2, "methods_agree_on_the_sign": "yes"}, "the barrier on the lowest free path found, in meV per formula unit": {"r²SCAN+rVV10": -8.4, "r²SCAN": -8.8, "PBEsol": -7.9, "LDA": -7.4, "HSE06": -11.3, "methods_agree_on_the_sign": "yes"}, "the polarisation that reverses by the layered hexagonal structure, in μC/cm²": {"r²SCAN+rVV10": -5.7, "r²SCAN": -5.7, "PBEsol": -5.5, "LDA": -5.6, "methods_agree_on_the_sign": "yes"}}, "r²SCAN+rVV10_structure_at_the_top_by_the_layered_hexagonal_structure": {"cell_A": [[10.008, 0.0, 0.0], [0.0, 11.556, 0.0], [0.0, 0.0, 8.565]], "fractional_positions": {"Al": "0.9988 0.0008 0.9646; 0.1638 0.2468 0.9651; 0.9992 0.1625 0.2146; 0.1652 0.4109 0.2092; 0.9985 0.0013 0.4677; 0.1606 0.2457 0.4676; 0.9997 0.1644 0.7177; 0.1605 0.4104 0.7240; 0.0030 0.5038 0.9588; 0.1623 0.7564 0.9590; 0.0044 0.6737 0.2153; 0.1637 0.9239 0.2127; 0.0021 0.5029 0.4746; 0.1617 0.7591 0.4726; 0.0004 0.6688 0.7175; 0.1654 0.9225 0.7197; 0.3310 0.0032 0.9664; 0.5007 0.2437 0.9660; 0.3302 0.1684 0.2138; 0.4999 0.4024 0.2110; 0.5042 0.2411 0.4659; 0.3308 0.1665 0.7184; 0.3338 0.4919 0.9637; 0.5001 0.7559 0.9546; 0.4989 0.9279 0.2143; 0.4996 0.7605 0.4770; 0.4991 0.9239 0.7182; 0.8338 0.2465 0.9581; 0.6684 0.1608 0.2169; 0.6692 0.9996 0.4685; 0.8340 0.2453 0.4743; 0.6679 0.1636 0.7152; 0.8362 0.4160 0.7160; 0.6653 0.4979 0.9563; 0.8365 0.7521 0.9586; 0.8372 0.9195 0.2186; 0.6683 0.4961 0.4759; 0.8383 0.7524 0.4738; 0.6679 0.6688 0.7150; 0.8347 0.9180 0.7143", "Ga": "0.3312 0.0030 0.4653; 0.5040 0.4074 0.7208; 0.3310 0.6704 0.7175; 0.6694 0.9990 0.9642", "Lu": "0.3282 0.6675 0.2136; 0.3348 0.4932 0.4739; 0.8394 0.4135 0.2179; 0.6671 0.6706 0.2184", "N": "0.0002 0.0023 0.2240; 0.1613 0.2470 0.2224; 0.9988 0.1636 0.4791; 0.1494 0.4052 0.4815; 0.9981 0.0006 0.7264; 0.1647 0.2458 0.7280; 0.9981 0.1654 0.9713; 0.1620 0.4126 0.9695; 0.0211 0.5132 0.2258; 0.1530 0.7657 0.2252; 0.0023 0.6682 0.4815; 0.1625 0.9220 0.4787; 0.0014 0.5028 0.7259; 0.1604 0.7576 0.7259; 0.0002 0.6689 0.9692; 0.1650 0.9209 0.9717; 0.3303 0.0046 0.2169; 0.5012 0.2394 0.2224; 0.3310 0.1717 0.4747; 0.5181 0.4008 0.4758; 0.3314 0.0028 0.7318; 0.5003 0.2390 0.7276; 0.3311 0.1688 0.9754; 0.5036 0.4099 0.9728; 0.3343 0.4773 0.2130; 0.4968 0.7720 0.2288; 0.3310 0.6829 0.4834; 0.5013 0.9240 0.4802; 0.3299 0.4934 0.7380; 0.5041 0.7575 0.7224; 0.3324 0.6682 0.9625; 0.4971 0.9202 0.9704; 0.6686 0.9985 0.2302; 0.8338 0.2320 0.2284; 0.6690 0.1632 0.4773; 0.8369 0.4163 0.4866; 0.6696 0.9993 0.7196; 0.8333 0.2479 0.7221; 0.6690 0.1672 0.9731; 0.8357 0.4157 0.9607; 0.6507 0.4898 0.2272; 0.8501 0.7592 0.2288; 0.6667 0.6675 0.4872; 0.8352 0.9176 0.4762; 0.6694 0.5007 0.7240; 0.8351 0.7525 0.7221; 0.6670 0.6680 0.9599; 0.8370 0.9153 0.9746"}}, "run_times": ["one route's r²SCAN+rVV10 relaxations and elastic bands in our DFT code, with starts and steps from PET-MAD (96 atoms): 2,176 s on 8 vCPUs (Intel Xeon 6975P-C).", "a search for paths with PET-MAD, and its r²SCAN+rVV10 saddles in our DFT code, 2 runs (96 atoms): 1,949 to 7,244 s each on 16 vCPUs (AMD EPYC 9755, Intel Xeon Platinum 8488C).", "r²SCAN+rVV10 single points in our DFT code, with a search for lower electronic states and Bader charges (96 atoms): 421 s on 8 vCPUs (AMD EPYC 9755).", "the phases, bands and saddle relaxed again in r²SCAN, in our DFT code, with steps from PET-MAD (96 atoms): 549 s on 8 vCPUs (AMD EPYC 9755).", "r²SCAN single points in our DFT code, with a search for lower electronic states (96 atoms): 111 s on 8 vCPUs (AMD EPYC 9755).", "the phases, bands and saddle relaxed again in PBEsol, in our DFT code, with steps from PET-MAD (96 atoms): 479 s on 8 vCPUs (AMD EPYC 9755).", "PBEsol single points in our DFT code, with a search for lower electronic states (96 atoms): 93 s on 8 vCPUs (AMD EPYC 9755).", "the phases, bands and saddle relaxed again in LDA, in our DFT code, with steps from PET-MAD (96 atoms): 461 s on 8 vCPUs (AMD EPYC 9755).", "LDA single points in our DFT code, with a search for lower electronic states (96 atoms): 55 s on 8 vCPUs (AMD EPYC 9755).", "HSE06 single points in our DFT code, with a search for lower electronic states (96 atoms): 34 s on one H100.", "r²SCAN+rVV10 single points in our DFT code, with a search for lower electronic states and Berry phases (96 atoms): 251 s on 8 vCPUs (AMD EPYC 9755).", "r²SCAN single points in our DFT code, with a search for lower electronic states and Berry phases (96 atoms): 194 s on 8 vCPUs (AMD EPYC 9755).", "PBEsol single points in our DFT code, with a search for lower electronic states and Berry phases (96 atoms): 165 s on 8 vCPUs (AMD EPYC 9755).", "LDA single points in our DFT code, with a search for lower electronic states and Berry phases (96 atoms): 115 s on 8 vCPUs (AMD EPYC 9755)."]}